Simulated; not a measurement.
{"formula": "Cu8Au2Ga", "space_group": "P-1", "property": "electric field gradients and quadrupole couplings", "method": {"name": "r²SCAN", "program": "dft", "known_error": "These runs use's own PAW data, which differ from the ground state's."}, "notes": ["The gradients are for atoms at rest. Vzz is the tensor's principal value of largest size. A coupling is the size of eQVzz/h, for the isotope's tabulated quadrupole moment Q (Stone, IAEA, INDC(NDS)-0833, 2021). A site's number counts its element's sites in the structure's order.", "Spin–orbit coupling is left out, which can move the gradients at and beside Au. In our tests it moved some heavy elements' by next to nothing, and Bi's in Bi₂Se₃ by over half."], "caution": "Some of these results are doubtful; see the notes after them.", "structure": {"cell": {"a": 4.563, "b": 4.556, "c": 6.969, "alpha": 90.09, "beta": 96.52, "gamma": 99.35}, "sites": [["Cu", "2i", 0.1019, 0.183, 0.3589], ["Cu", "2i", 0.2725, 0.5468, 0.0911], ["Cu", "2i", 0.3666, 0.7409, 0.4587], ["Cu", "2i", 0.4674, 0.91, 0.822], ["Au", "2i", 0.1855, 0.3656, 0.7216], ["Ga", "1a", 0, 0, 0]], "relaxed_in": "r²SCAN", "starting_structure": "a calculated one from the Alexandria database"}, "values": {"sites": {"Cu1": {"Vzz_1e21_V_per_m2": -0.82, "asymmetry": 0.84, "isotope": "63Cu", "quadrupole_coupling_size_MHz": 4.35, "highest_NQR_line_MHz": 2.42}, "Cu2": {"Vzz_1e21_V_per_m2": 1.79, "asymmetry": 0.14, "isotope": "63Cu", "quadrupole_coupling_size_MHz": 9.53, "highest_NQR_line_MHz": 4.78}, "Cu3": {"Vzz_1e21_V_per_m2": -0.75, "asymmetry": 0.96, "isotope": "63Cu", "quadrupole_coupling_size_MHz": 4.01, "highest_NQR_line_MHz": 2.3}, "Cu4": {"Vzz_1e21_V_per_m2": 1.55, "asymmetry": 0.88, "isotope": "63Cu", "quadrupole_coupling_size_MHz": 8.27, "highest_NQR_line_MHz": 4.63}, "Au": {"Vzz_1e21_V_per_m2": 3.86, "asymmetry": 0.29, "Vzz_axis": "along its bonds to Cu and Ga", "isotope": "197Au", "quadrupole_coupling_size_MHz": 51.1, "highest_NQR_line_MHz": 25.9}, "Ga": {"Vzz_1e21_V_per_m2": -2.14, "asymmetry": 0.09, "isotope": "69Ga", "quadrupole_coupling_size_MHz": 8.85, "highest_NQR_line_MHz": 4.43}}}, "ground_state": {"method": "r²SCAN", "program": "dft", "energy_above_hull_meV_per_atom": 18, "magnetic_order": "none"}, "notes_on_the_results": {"notes": ["By Löwdin's projections in the DFT code, Au's d orbitals hold 9.72 electrons, and dxy + dx²−y² − (dxz + dyz)/2 − dz² is +0.03, with z along the axis of Vzz. These counts move charge from anions to cations, so they compare only between sites with like neighbours, and to about 0.03 electron. A positive imbalance makes Vzz more positive, but uneven p orbitals, which aren't counted, often outweigh it.", "The gradient at Au is less sure than the known error says. Those of linear gold(I) were 11 to 38% too small, and those of square-planar gold(III) up to 1.9 mm/s off, most of all where the measured one is near zero.", "At Cu1, Cu2, Cu3, Cu4 and Ga, a coarser mesh of k-points may change the gradient by up to a quarter, or by 0.04 × 10²¹ V/m² where it is small.", "Where the asymmetry is near 1, Vzz's sign and axis say little."]}, "run_times": {"this_property": ["r²SCAN single point with electric field gradients (11 atoms, 1,344 k-points): 40 s on 16 vCPUs (Intel Xeon).", "r²SCAN single point with electric field gradients on a coarser k-mesh as a check (11 atoms, 704 k-points): 45 s on 16 vCPUs (Intel Xeon).", "r²SCAN single point (11 atoms, 704 k-points): 46 s on 16 vCPUs (AMD EPYC).", "Together these used 35 vCPU-minutes."]}}